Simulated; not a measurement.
{"formula": "Sr4NiAu", "space_group": "C2/c", "property": "plasma frequency and Fermi velocity", "method": {"name": "r²SCAN", "program": "The DFT code and BoltzTraP2 26.3.1", "known_error": "In our tests on 28 metals, its plasma frequencies missed the measured ones by 13% in the median and were mostly too high, most of all in the magnets Fe and FeSn, at 1.7 and 2.6 times the measured."}, "notes": ["BoltzTraP2 interpolated the bands from 1021 irreducible k-points. The sums over the Fermi surface are at 300 K, without spin–orbit coupling. The plasma frequency is Drude's, unscreened. All electrons are taken to have one mean free path λ, which isn't calculated. Correlations that make electrons heavier are left out."], "values": {"plasma_frequency_eV": 2.32, "rms_fermi_velocity_1e5_m_per_s": 3.48, "resistivity_times_mean_free_path_1e-16_ohm_m2": 33.8, "lowest_plasma_frequency_eV": 2.02, "highest_plasma_frequency_eV": 2.64, "resistivity_times_mean_free_path_along_best_axis_1e-16_ohm_m2": 27.6, "resistivity_times_mean_free_path_along_worst_axis_1e-16_ohm_m2": 41.2}, "structure": {"cell": {"a": 10.049, "b": 14.624, "c": 7.267, "beta": 127.62}, "sites": [["Sr", "8f", 0.1428, 0.1784, 0.1078], ["Sr", "8f", 0.1891, 0.438, 0.2397], ["Ni", "4e", 0, 0.6316, 0.25], ["Au", "4e", 0, 0.0045, 0.25]], "relaxed_in": "r²SCAN", "starting_structure": "a calculated one from the Alexandria database"}, "ground_state": {"method": "r²SCAN", "program": "dft", "energy_above_hull_meV_per_atom": 113, "magnetic_order": "none"}, "notes_on_the_results": {"notes": ["The plasma frequency is 2.64 eV at 14° from the normal to the ab plane, 2.27 at 14° from a and 2.02 along b, with a root mean square of 2.32. On their own k-mesh, these sums have 0.60 states per eV and atom at the Fermi level.", "The resistivity times λ is 27.6 × 10⁻¹⁶ Ω m² at 9° from the normal to the ab plane, 35.1 at 9° from a and 41.2 along b, with a harmonic mean of 33.8."]}, "run_times": {"this_property": ["r²SCAN single point with band energies, 7 runs (12 atoms, 120 k-points): from 27 s (bands at 54 k-points) to 98 s (bands at 1,021 k-points) on 16 vCPUs (Intel Xeon), summing to 6.0 min.", "BoltzTraP2, band interpolation and Boltzmann transport, 4 runs (12 atoms, 7 bands): from 3 s (54 irreducible k-points) to 7 s (1,021 irreducible k-points) on 4 vCPUs (AMD EPYC), summing to 16 s.", "Together these used 98 vCPU-minutes."]}}